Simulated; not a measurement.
{"formula": "In3Ga3Bi", "space_group": "R-3", "property": "optical response and colour of a metal", "method": {"name": "r²SCAN", "program": "dft", "known_error": "In our tests on 21 metals, its reflectance near 633 nm missed the measured one by 4 percentage points in the median, but by 19 to 28 in copper, TiN and AuAl₂, and in an earlier test by 38 in VN."}, "notes": ["The spectrum is that of independent particles, without local fields or spin–orbit coupling. The free electrons' damping isn't calculated, but taken as 0.1 eV. The transitions between bands are smeared by 0.1 eV, and their lifetimes, which would smooth peaks and dips, are left out.", "A reflectance is a flat surface's at normal incidence, and the colour is that of its mirror reflection in daylight. They and ε are means over polarisations. The film is free-standing and has that mean ε, and the sunlight is AM1.5G. The sphere is far smaller than the wavelength, and a value for a range is a mean over photon energy.", "The lowest plasmon is taken as the first energy at which ε₁ rises through zero with an ε₂ under 2, or under 5 if that zero is sharp. The strongest peak of energy loss can lie far higher. Over 8 eV ε₁ often grazes zero, so the plasmon can be many eV wide, and another zero could have counted. Its energy hasn't been tested against measurement."], "structure": {"cell": {"a": 8.384, "c": 16.732}, "sites": [["In", "18f", 0.0321, 0.2429, 0.2388], ["Ga", "18f", 0.0402, 0.2147, 0.0676], ["Bi", "6c", 0, 0, 0.4016]], "relaxed_in": "r²SCAN", "starting_structure": "a calculated one from the Alexandria database"}, "values": {"unscreened_plasma_energy_of_free_electrons_eV": 6.27, "least_unscreened_plasma_energy_over_polarisations_eV": 6.04, "polarisation_of_plasmon_and_onset": "none, as they are those of the mean ε", "lowest_plasmon_eV": 12.19, "interband_onset_eV": null, "reflectance_percent": {"450 nm": 83, "550 nm": 82, "633 nm": 82, "650 nm": 82}, "permittivity_at_633_nm": {"ε1": -35, "ε2": 28}, "interband_ε2": {"0.5 eV": 235, "0.75 eV": 122, "1 eV": 70, "1.25 eV": 52, "1.5 eV": 41, "2 eV": 26, "3 eV": 9.8, "5 eV": 1.9}, "plasmonic_quality_−ε1/ε2_at_633_nm": 1.2, "colour_CIELAB": {"L*": 93, "a*": 0, "b*": 0, "C*": 0}, "sunlight_absorbed_by_an_opaque_piece_percent": 16, "daylight_through_a_10_nm_film_percent": 12, "width_of_hyperbolic_range_eV": 0.0, "absorption_of_a_small_sphere_in_water_um2_per_um3": {"400 to 700 nm": 5.7, "700 to 1350 nm": 1.5}, "mean_interband_ε2_from_800_to_2500_nm": 91}, "ground_state": {"method": "r²SCAN", "program": "dft", "energy_above_hull_meV_per_atom": 118, "magnetic_order": "none"}, "notes_on_the_results": {"notes": ["The free electrons' plasma energy is 6.27 eV (6.0 across c and 6.7 along c). With the transitions between bands, the lowest plasmon lies at 12.19 eV, where the mean ε₁ rises through zero and ε₂, with the free electrons' part, is 0.23.", "The mean ε₂ of the transitions between bands is already over 1 at 0.3 eV, the lowest energy that is looked at, so no onset is given. A clear window, in which it stays under 1 just above the plasmon, is looked for only where the plasmon lies under 5 eV.", "The absorption of a small sphere of it in water has no strong, clear peak between 0.5 and 5 eV, but rises to 68 μm² per μm³ by 5 eV. The sphere's plasmon needs ε₁ near −3.5 and a small ε₂."]}, "run_times": {"this_property": ["r²SCAN single point with independent-particle optics (14 atoms, 6×6×6 k-mesh, 190 bands, k·p interpolation between the k-points): 76 s on 16 vCPUs (Intel Xeon)."]}}